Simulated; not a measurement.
{"formula": "Na2Ni3F8", "space_group": "C2/m", "property": "electric field gradients and quadrupole couplings", "method": {"name": "r²SCAN+U (U = 2.4 eV on Ni)", "program": "our DFT code", "known_error": "In our tests on 74 crystals, none a known magnet or with a U, 83 quadrupole couplings lay typically 10% from the measured ones, but small ones can be far off, and in four salts with nearly degenerate d orbitals Fe's Mössbauer splittings were mostly 1.6 to 3 times too large."}, "notes": ["The gradients are for atoms at rest. Vzz is the tensor's principal value of largest size. A coupling is the size of eQVzz/h, for the isotope's tabulated quadrupole moment Q (Stone, IAEA, INDC(NDS)-0833, 2021). A site's number counts its element's sites in the structure's order.", "The gradients are those of the magnetic state, whose order, uneven filling of the orbitals or slight distortion can give a site a gradient or an asymmetry that the structure's symmetry forbids. Where it makes a site's atoms differ, the largest is given. An NQR line leaves out the hyperfine field of that order, which would split it.", "The remaining notes are on the crystal's structure and ground state.", "In our tests on five chlorides and bromides, the gap in r²SCAN with a U was up to 1.5 eV too narrow. We have tested no fluoride, whose gap may be several eV too narrow.", "r²SCAN+U can choose the wrong magnetic order, or give one to a crystal that really has none."], "caution": "Some of these results are doubtful; see the notes after them.", "structure": {"cell": {"a": 11.016, "b": 6.092, "c": 5.171, "beta": 109.7}, "sites": [["Na", "4i", 0.2768, 0, 0.8438], ["Ni", "2a", 0, 0, 0], ["Ni", "4h", 0, 0.2583, 0.5], ["F", "4i", 0.1015, 0, 0.4116], ["F", "4i", 0.394, 0, 0.5647], ["F", "8j", 0.1077, 0.224, 0.8957]], "relaxed_in": "r²SCAN+U (U = 2.4 eV on Ni)", "starting_structure": "a calculated one from the Alexandria database"}, "values": {"sites": {"Na": {"Vzz_1e21_V_per_m2": -0.49, "asymmetry": 0.05, "Vzz_axis": "along a", "isotope": "23Na", "quadrupole_coupling_size_MHz": 1.24, "highest_NQR_line_MHz": 0.618}, "Ni1": {"Vzz_1e21_V_per_m2": 3.08, "asymmetry": 0.12, "isotope": "61Ni", "quadrupole_coupling_size_MHz": 12.1, "highest_NQR_line_MHz": 6.05}, "Ni2": {"Vzz_1e21_V_per_m2": -1.13, "asymmetry": 0.72, "isotope": "61Ni", "quadrupole_coupling_size_MHz": 4.44, "highest_NQR_line_MHz": 2.4}, "F1": {"Vzz_1e21_V_per_m2": -3.06, "asymmetry": 0.12}, "F2": {"Vzz_1e21_V_per_m2": -7.19, "asymmetry": 0.5}, "F3": {"Vzz_1e21_V_per_m2": -6.07, "asymmetry": 0.51}}}, "ground_state": {"method": "r²SCAN+U", "program": "our DFT code", "energy_above_hull_meV_per_atom": 26, "magnetic_order": "ferromagnetic", "kind_of_order_is_decided_in_this_method": false}, "notes_on_the_results": {"notes": ["The gradient at Ni1 and Ni2 is less sure than the known error says. In our repeats of gradients over 0.3 × 10²¹ V/m² that passed our other checks, our DFT code's and VASP's sizes differed by over a quarter at 17 of 48 sites of Ni and 12 of 44 of Ir, against 4% of all others.", "The remaining notes are on the crystal's structure and ground state.", "The magnetic order is undecided, since the lowest states are too close to rank with confidence."]}, "run_times": {"this_property": ["Our DFT code, r²SCAN+U single point with electric field gradients (13 atoms, 216 k-points, spin-polarised): 29 s on 16 vCPUs (Intel Xeon)."]}}